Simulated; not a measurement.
{"formula": "MnNi15Sb4", "space_group": "P4/mmm", "property": "magnetic ground state among collinear orders", "method": {"name": "r²SCAN", "program": "dft", "known_error": "On metals of V to Ni other than oxides and halides in our tests, it told rightly whether a magnet has a net moment or is an antiferromagnet in 82 of 96, made strong magnets' net moments 14% too large on average, and gave moments to 13 of 22 that have no magnetic order. Its competing phases and elements may have used any of our builds. Put on one zero, their energies agreed within 0.13 meV per atom in nine of ten, but about one magnetic run in fifty ended in another state."}, "notes": ["The moments are spins alone, and a site's is that within a sphere whose radius is about 0.4 of its atom's shortest bond.", "A label such as Ni1 counts that element's sites, in the structure's order.", "The values with spin–orbit coupling rest on a further run, with no atom moved and the spins started along c. All the others leave it out.", "The polarisation is averaged over about 0.1 eV.", "Moments that are too large can reverse the polarisation's sign, as they do in iron.", "In our tests r²SCAN made most magnetic metals' net moments too large, a few by over half. A weak moment can be several times too large, and even a large one may not be real."], "caution": "Some of these results are doubtful; see the notes after them.", "values": {"magnetic_order": "ferromagnetic", "kind_of_order_is_decided_in_this_method": false, "net_moment_μB_per_formula_unit": 6.76, "magnetisation_T": 0.32, "site_moments_μB": {"Mn": 3.66, "Ni1": 0.8, "Ni3": 0.16, "Ni4": 0.07, "Ni5": 0.5}, "spin_polarisation_at_fermi_level_percent": 14, "with_spin_orbit": {"sizes_of_spin_moments_μB": {"Mn": 3.65, "Ni": {"from": 0.04, "to": 0.79}}, "net_spin_moment_μB_per_formula_unit": 6.82}, "without_it_on_the_same_k_points": {"sizes_of_spin_moments_μB": {"Mn": 3.65, "Ni": {"from": 0.04, "to": 0.79}}, "net_spin_moment_μB_per_formula_unit": 6.85}, "list_of_orders": [{"order": "parallel spins", "energy_meV_per_magnetic_atom": 0}, {"order": "spins opposed in none of the Mn–Mn pairs at 3.68 Å and all at 18.22 Å", "energy_meV_per_magnetic_atom": 0.9}, {"order": "spins opposed in 1/4 of the Mn–Mn pairs at 3.68 Å and none at 18.22 Å", "energy_meV_per_magnetic_atom": 95}, {"order": "spins opposed in all of the Mn–Mn pairs at 3.68 Å and all at 18.22 Å", "energy_meV_per_magnetic_atom": 140}]}, "structure": {"cell": {"a": 3.676, "c": 18.223}, "sites": [["Mn", "1a", 0, 0, 0], ["Ni", "1c", 0.5, 0.5, 0], ["Ni", "2e", 0, 0.5, 0.5], ["Ni", "2h", 0.5, 0.5, 0.1978], ["Ni", "2h", 0.5, 0.5, 0.3988], ["Ni", "4i", 0, 0.5, 0.0936], ["Ni", "4i", 0, 0.5, 0.2972], ["Sb", "2g", 0, 0, 0.1937], ["Sb", "2g", 0, 0, 0.398]], "relaxed_in": "r²SCAN", "starting_structure": "a calculated one from the Alexandria database"}, "ground_state": {"method": "r²SCAN", "program": "dft", "energy_above_hull_meV_per_atom": 31}, "notes_on_the_results": {"notes": ["By their coarse meshes of k-points, the list's energies can be several meV off.", "The magnetic order is undecided, since the lowest states are too close to rank with confidence. One of them has opposed spins and no net moment, and the values are for another.", "This is the lowest state found from eight collinear starts. The list's distances and energies, per magnetic atom, are from rougher runs with fewer k-points, on the structure relaxed from parallel spins. With the full k-points, and relaxed only where that promised a gain, the best other state lies 1.4 meV per magnetic atom higher. The list leaves out further states, from +145 up. The atoms that count as magnetic here are all of the Mn and 7% of the Ni."]}}